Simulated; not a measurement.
{"formula": "TiTe4", "space_group": "P4/mcc", "property": "surface energy and work function", "of": {"face": "(1 0 0)", "termination": "Te, with Te at 1.19 Å and Ti at 2.10 Å beneath it as cut"}, "method": {"name": "r²SCAN+rVV10 on a slab", "program": "dft", "known_error": "In our r²SCAN tests, work functions were 0.2 eV too low on average and up to 0.7 (37 faces of 16 crystals), and five elements' mean surface energies within 21% of measurement; compounds' are untested."}, "notes": ["The surface stress is rough: in our test on one face of a metal, it went from 0.8 to 1.9 N/m with the mesh and the thickness.", "The cut breaks 4.4 Te–Te (2.91 Å) bonds per nm², for the two new faces together.", "The slab is bare and stoichiometric. A learned potential (PET-OMat) chose its cut and starting positions, from which r²SCAN+rVV10 relaxed it. A reconstruction may have been missed, and no other thickness was tried.", "The values leave out spin–orbit coupling."], "caution": "Some of these results are doubtful; see the notes after them.", "structure": {"cell": {"a": 6.469, "c": 6.994}, "sites": [["Ti", "2a", 0, 0, 0.25], ["Te", "8m", 0.1408, 0.3251, 0]], "relaxed_in": "r²SCAN+rVV10", "starting_structure": "a calculated one, made by putting other elements into a structure from the Materials Project or the Crystallography Open Database and relaxing it with the learned potential PET-OMat", "slab": {"atoms": 20, "thickness_A": 12.9, "surface_cell": {"a": 6.47, "b": 6.99, "gamma": 90.0}}}, "values": {"surface_energy_J_per_m2": 0.4, "work_function_eV": 4.81, "tensile_surface_stress_averaged_over_directions_N_per_m": -0.4, "outer_atoms_move_out_from_slab_middle_A": {"Te": -0.22}}, "ground_state": {"method": "r²SCAN+rVV10", "program": "dft", "energy_above_hull_meV_per_atom": 24, "magnetic_order": "none"}, "notes_on_the_results": {"notes": ["The atoms of so soft a crystal can stay where the learned potential left them, with forces under the limit, so the outer atoms' moves are unsure."]}, "run_times": {"this_property": ["The learned potential PET-OMat, first guess at the structure, which DFT may not use (10 atoms): 7 s on 4 vCPUs (Intel Xeon).", "The learned potential PET-OMat, screening and relaxations of candidate slabs, 3 runs (at most 112 atoms): from 46 s (1 face) to 4.2 min (13 faces) on 16 vCPUs (AMD EPYC), summing to 5.8 min.", "r²SCAN+rVV10 relaxation in a fixed cell (30 atoms, 24 k-points, cell with vacuum, 6 steps): 46 s on 16 vCPUs (AMD EPYC).", "r²SCAN+rVV10 single point, 3 runs: from 49 s (10 atoms, 720 k-points) to 2.5 min (10 atoms, 792 k-points) on 4 vCPUs, summing to 5.4 min.", "r²SCAN+rVV10 relaxation in a fixed cell, 2 runs (20 atoms, 36 k-points, cell with vacuum): 27 s (6 steps) and 61 s (7 steps) on 16 vCPUs (AMD EPYC).", "r²SCAN+rVV10 single point, 3 runs: from 12 s (10 atoms, 810 k-points) to 42 s (20 atoms, 81 k-points, cell with vacuum) on 16 vCPUs (AMD EPYC), summing to 78 s.", "Together these used 2.9 vCPU-hours.", "These runs were for 3 cuts of its faces together."]}}